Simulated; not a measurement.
{"film": "amorphous In–Ga–Zn oxide (In:Ga:Zn = 5:1:6)", "defect": "one H in an oxygen vacancy", "series": "Single H atoms in oxygen vacancies in amorphous In–Ga–Zn oxide (In:Ga:Zn = 5:1:6), from site to site", "method": "Plane-wave PAW DFT in our DFT code, at the one k-point (¼, ¼, ¼) and at the film's own fixed lattice. r²SCAN found the structures, with the middle of a smooth cutoff at 330 eV in the searches and then at 540 eV. HSE06, DD-PBE0 and HISS are single points at those structures, at 510 eV. DD-PBE0 has 1/ε∞ = 0.256 of exact exchange, by the film's calculated ε∞, and HISS is a double range-separated hybrid. An even number of electrons was relaxed without spin, and then tested for a lower magnetic state in r²SCAN, but in the hybrids only at saddles with a narrow gap. \"HSE06, relaxed\" is no single point, but has each structure converged again in HSE06. At each charge DFT relaxed starting structures about the site, and for a full shell that stayed there a learned potential proposed more. The lowest form at the site was taken, which needn't be the lowest in the cell. Where hops were searched, it then settled, step by step, into any lower minimum that it reaches with its electrons kept, either over less than 0.2 eV or, if that minimum is no hop away, by a way no higher than its lowest hop. Values are for the settled form unless they say otherwise. Only forms with the H on metal were searched, and a hydroxyl beside trapped electrons may lie lower. Further electrons count as the defect's if a metal within 4.2 Å of the H has a good share of them, so their trap may be a new bond beside it. Some starts at −1 moved metals or an O by 1 to 3 Å to make room for one, and how fast such a form arises is unknown. The learned potential followed up only the first round of those starts, and only where that gave a new or lower form. A formation energy has the Fermi level at the conduction edge, counts O from ½O₂ and H from ½H₂ at rest, and has Kumagai and Oba's correction for a charge's images. A level (q/q′) is the Fermi level at which those charges tie. Levels are counted from the same method's conduction edge in the perfect cell, with its atoms at rest, so a negative one is in the gap and a positive one in the band. That edge is at Γ, from a 2×2×2 mesh. Electrons that spread over more than a quarter of the atoms are the band's, and give no value. Atoms' shares and charges, lengths and harmonic wavenumbers are r²SCAN's. A free energy adds the ideal gas and three modes for each atom that comes or goes, and no other change in the film's vibrations or edges. To see whether the glass itself had relaxed, each full shell's form was undone, with any missing O put back in the best of up to 25 holes. A form one hop away wasn't, and may include such a gain. It's the end of one of the lowest few hops, and others may end lower. In, Ga and Zn count as bonded to O within 2.65, 2.35 and 2.5 Å, and to H within 2.45, 2.2 and 2.25. A bond to O is broken or made if it passes that by 0.15 Å on both sides. Coordinates are in Å from the O, the vacant site, the H or the middle of two H.", "film's_making": "The film is modelled by 7 cubic, periodic and stoichiometric cells of 162 atoms, with no surface and no hydrogen of their own. A learned potential cooled each from a melt, at 10 K/ps from 1,900 to 700 K, at no pressure. 1 more of this film's cells was dropped for beginning to crystallise. r²SCAN relaxed the cells to zero pressure, though a cube keeps a shear stress of about 1 GPa, and aged them: it put a vacancy (neutral, and +2) or a proton at each O, or a hydride beside each metal atom, relaxed, undid that and relaxed again, and kept any form that was over 0.04 eV lower with no O–O or metal–metal bond. A wider search can still find lower ones. A sputtered or ALD film isn't made so, and its structure may differ.", "known_errors": "At 34 sites r²SCAN's search was repeated with twice the effort and another seed. Of their 60 forms, 49 kept their energy within 0.05 eV. Seven came out lower, by up to 0.4 eV (about 30% of r²SCAN's gap), and four higher, by up to 0.75. Forms in five compositions were relaxed again in cells eight times as large, in r²SCAN at the lower cutoff and with no new search. Some bare vacancies then gave their electrons to the band, and fell by 0.4 to 1.5 eV (30% of r²SCAN's gap or more), so the small cell can hold forms that a film wouldn't. They were all three neutral ones whose filled level lay within 0.3 eV of the conduction edge, three of 13 from there to 0.7, and seven of nine at +1 within 0.6, but none of 13 deeper forms. With electrons kept at the defect, 39 levels moved by 0.05 eV (root mean square; 4% of that gap), and 81 formation energies by 0.06, but 20 others, in which more than five atoms move over 0.5 Å, by 0.18 (15%). At the same structures, 16 r²SCAN levels differed in VASP by 0.04 eV, and 40 formation energies by 0.07 (root mean squares; 3 and 5% of the gap). From each method's conduction edge, 29 levels lay on average 0.57 eV higher in r²SCAN than in the RPA with G₀W₀'s edge, and 0.40 higher in HSE06 (19 and 14% of G₀W₀'s gap). DD-PBE0's and HISS's differed from the RPA's by 2 and 5% of it (root mean squares), though their gaps are 17% wider. Those tests were made before starts that rearrange the film were added at −1. With about twice the starts, that form's energy then stayed within 0.05 eV at 11 of 16 sites, fell at two, by up to 0.7 eV (about half of r²SCAN's gap), and rose at three, by up to 0.5. In cells eight times as large, 20 forms with two electrons trapped beside one H were relaxed again too. Five of the nine whose filled level lay over r²SCAN's conduction edge or within 0.3 eV of it gave them to the band, but none of 11 deeper ones. With their electrons kept, their levels moved by 0.05 eV (root mean square; 3% of r²SCAN's gap). ", "lab_check": "We found no measured thermodynamic level or formation energy of this defect in an amorphous film, so those and their trends with composition are unchecked. In crystalline ZnO, r²SCAN makes H on an O site a shallow donor, as is observed. Five of hydrogen's harmonic wavenumbers in crystalline ZnO and In₂O₃ were 5.3% from measured ones in r²SCAN (root mean square, with the stretches' anharmonicity taken out), which just misses our bar of 5%. This defect's two were 8% low and 5% high. HSE06's gap of amorphous InGaZnO₄ is 21% under measured ones, and DD-PBE0's and HISS's are 8 to 9% over.", "cell": {"atoms": "In30 Ga6 Zn36 O90", "side_Å": 12.75, "film's_density_g/cm³": 6.14}, "site": "cell 4, site 151 (InGaZn), an O that was chosen at random, apart from its cell's others, but its defect then led to a lower form of the cell, in which it needn't be a typical one", "that_O_in_the_perfect_film": {"its_metals_(and_how_many_O_each_has)": "Ga at 1.80 Å (4 O), In at 2.05 Å (5 O), Zn at 2.06 Å (4 O)", "Bader_charge_e": -1.29, "electron's_potential_energy_over_the_mean_at_O_eV": 0.12, "atoms_within_3.5_Å_xyz": "O 0.00 0.00 0.00; Ga 1.43 -0.48 -0.99; In -0.24 -1.24 1.62; Zn -0.29 1.79 0.98; O -0.29 0.71 2.61; O 2.14 1.19 -1.38; O -1.41 2.59 -0.26; O 1.04 -1.65 -2.35; O 2.84 -1.23 -0.07; O -0.07 -3.39 0.37; O -2.17 -1.97 1.77; O 1.42 -1.61 2.72; In -1.14 2.37 -2.28; O -2.52 0.66 -2.32"}, "cell's_gap_eV": {"r²SCAN": 1.11, "HSE06": 2.22, "DD-PBE0": 2.97, "HISS": 3.12, "HSE06, relaxed": 2.29}, "calculated_static_permittivity_in_the_correction": 13.6, "charges": [{"charge": "+1", "starting_structures": "26", "hydrogen_is": "H on metal", "hydrogen": [{"nearest_O_Å": 2.746, "its_metals": "Ga at 1.65 Å (3 O), In at 1.89 Å (4 O)", "Bader_charge_e": -0.43}], "from_the_chosen_site_Å": 0.44, "film's_change": {"furthest_move": "Zn by 0.79 Å", "move_over_0.5_Å": "1 Zn", "bonds_made": "1 Zn–O"}, "atoms_within_3.5_Å_xyz": "H 0.00 0.00 0.00; Ga 1.42 -0.14 -0.83; In -0.23 -0.72 1.73; O 1.04 -1.25 -2.21; O 1.94 1.60 -1.13; O -0.27 1.21 2.63; O 2.85 -0.80 0.08; O -0.06 -2.95 0.49; O -1.56 2.72 -0.06; O -2.13 -1.49 1.90; Zn -0.03 -2.85 -1.54; Zn -0.61 2.82 1.55; O 1.40 -1.16 2.82", "H's_wavenumbers_cm⁻¹": [1667, 1020, 606], "formation_energy_eV": {"r²SCAN": 2.32, "HSE06": 2.38, "DD-PBE0": 2.71, "HISS": 3.01, "HSE06, relaxed": 2.42}, "of_which_the_images'_correction_in_r²SCAN_eV": 0.1, "a_lower_form_one_hop_away": {"hop": "from H on metal to a hydroxyl", "barrier_in_r²SCAN_eV": 1.01, "formation_energy_eV": {"r²SCAN": 1.56, "HSE06": 1.5, "DD-PBE0": 1.83, "HISS": 2.19, "HSE06, relaxed": 1.54}}, "to_add_for_a_free_energy_eV": {"for its O, against 0.2 bar of O₂": {"100 °C": -0.39}, "for its H, against 0.05 bar of H₂": {"100 °C": 0.32, "250 °C": 0.44}, "note": "Those two gases can't be in equilibrium together. In H₂, water sets a far lower potential for O, which wasn't calculated."}}, {"charge": "0", "starting_structures": "4, of which 4 gave electrons to the conduction band", "no_form": "r²SCAN found none here, and the hybrids weren't tried."}, {"charge": "−1", "starting_structures": "66, of which 42 gave electrons to the conduction band, 3 went to another place or bonding and 1 trapped their charge elsewhere in the film", "hydrogen_is": "H on metal", "hydrogen": [{"nearest_O_Å": 2.676, "its_metals": "Ga at 1.59 Å (3 O), In at 2.19 Å (3 O)", "Bader_charge_e": -0.43}], "trapped_electrons": {"of_the_highest_filled_level": "In with 3 O has 21% (and gains 0.73 e), Zn with 3 O has 17% (and gains 0.37 e)", "closest_of_those_metals": "In–Zn at 2.61 Å, against 3.56 in the perfect film"}, "from_the_chosen_site_Å": 0.78, "film's_change": {"furthest_move": "O by 1.70 Å", "move_over_0.5_Å": "3 O, 1 In and 1 Zn", "bonds_broken": "1 In–O and 3 Zn–O", "bonds_made": "1 In–O and 1 Zn–O"}, "atoms_within_3.5_Å_xyz": "H 0.00 0.00 0.00; Ga 1.38 0.11 -0.79; In -0.21 0.23 2.17; O 1.08 1.91 1.54; O 1.22 -1.01 -2.25; O 0.05 -2.94 0.29; O 2.00 1.81 -1.28; O 2.97 -0.40 0.03; O -2.15 -1.15 1.76; Zn 0.10 -2.62 -1.64; O 1.42 -0.94 2.66; Zn -1.87 -2.53 0.36; O -1.84 -2.24 -1.64; O -1.37 3.12 -0.19; Zn -2.29 -0.53 -2.49", "H's_wavenumbers_cm⁻¹": [1724, 824, 598], "trapped_electrons'_Kohn–Sham_level_eV": {"r²SCAN": 0.0, "HSE06": -0.56, "DD-PBE0": -1.25, "HISS": -1.03, "HSE06, relaxed": -0.65}, "formation_energy_eV": {"r²SCAN": 4.13, "HSE06": 3.89, "DD-PBE0": 3.58, "HISS": 3.9, "HSE06, relaxed": 3.84}, "of_which_the_images'_correction_in_r²SCAN_eV": 0.1, "to_add_for_a_free_energy_eV": {"for its O, against 0.2 bar of O₂": {"100 °C": -0.39}, "for its H, against 0.05 bar of H₂": {"100 °C": 0.31}, "note": "Those two gases can't be in equilibrium together. In H₂, water sets a far lower potential for O, which wasn't calculated."}}], "level_(+1/−1)_from_the_conduction_edge_eV": {"r²SCAN": 0.91, "HSE06": 0.76, "DD-PBE0": 0.43, "HISS": 0.44, "HSE06, relaxed": 0.71}, "that_level_with_the_lower_forms_one_hop_away_eV": {"r²SCAN": 1.29, "HSE06": 1.2, "DD-PBE0": 0.87, "HISS": 0.85, "HSE06, relaxed": 1.15}, "stable_charge_at_the_conduction_edge,_before_any_hop": {"r²SCAN": "+1", "HSE06": "+1", "DD-PBE0": "+1", "HISS": "+1", "HSE06, relaxed": "+1"}, "those_methods_agree_on_it": true, "repeats": [{"method": "Exact exchange with RPA correlation in our DFT code, on r²SCAN's orbitals, with a screening cutoff of 200 eV and at the same k-point and structures. The program warns of so coarse a mesh, but in one InGaZnO₄ cell a 2×2×2 one moved a level and two barriers by under 0.01 eV (about 1% of a barrier). The gap and the edge are G₀W₀'s, on r²SCAN, with a 2×2×2 mesh and a screening cutoff of 100 eV, and the images' correction is r²SCAN's.", "cell's_gap_eV": 2.57, "level_(+1/−1)_from_the_conduction_edge_eV": 0.48}], "notes": ["Adding this defect and undoing it lowered the cell by 0.13 eV in r²SCAN, so the search began again from the lower cell, in which the chosen O may have moved, and all values are counted from that.", "At charge −1, in r²SCAN, the highest filled level lies over the conduction edge or within 0.3 eV of it, so in a larger cell the band may take its electrons.", "At charge −1, a start in which the vacancy or its H went to another place or bonding lay 0.3 eV lower in the search."], "note_on_the_runs": "A run of rough relaxations has up to four, with the time of all and the steps of the longest.", "run_times": ["rough r²SCAN relaxations of a search, in our DFT code, 10 runs (162 atoms): 93 to 344 s each on 8 vCPUs (AMD EPYC).", "relaxations with a learned potential, and not DFT, 4 runs (162 atoms): 4 to 7 s each on one shared H100.", "rough r²SCAN relaxations of a search, in our DFT code, 76 runs (162 atoms): 65 to 3,246 s each on 4 vCPUs (AMD EPYC, Intel Xeon).", "r²SCAN relaxation and single point, in our DFT code, 3 runs (162 atoms): 175 to 316 s each on 8 vCPUs (AMD EPYC, Intel Xeon).", "single points in HSE06, DD-PBE0, HISS, with the search for lower states, in our DFT code, 3 runs (162 atoms): 42 to 68 s each on one H100.", "HSE06 relaxation and single point, in our DFT code, 3 runs (162 atoms): 22 to 33 s each on one H100.", "r²SCAN force constants by finite differences, in our DFT code, 3 runs (162 atoms): 207 to 247 s each on 8 vCPUs (AMD EPYC, Intel Xeon).", "the molecule O₂ in each method, in our DFT code (2 atoms): 66 s on one H200.", "the molecule H₂ in each method, in our DFT code (2 atoms): 73 s on one H200.", "single point with r²SCAN, then GW, in our DFT code (162 atoms): 39 s on one H100.", "single point with r²SCAN, then the RPA, in our DFT code, 2 runs (162 atoms): 91 to 96 s each on one H100.", "rough r²SCAN relaxations of a search, in our DFT code (162 atoms): 12 s on one H200.", "single points in r²SCAN, HSE06, DD-PBE0, HISS, with the search for lower states, in our DFT code (162 atoms): 132 s on one H100.", "single points in HSE06, with the search for lower states, in our DFT code (162 atoms): 38 s on one H100.", "r²SCAN relaxation and single point, in our DFT code (162 atoms): 12 s on one H200."]}